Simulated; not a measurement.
{"formula": "P3N5", "space_group": "C2/c", "property": "quasiparticle band gap", "method": {"name": "G₀W₀ from r²SCAN, without phonons or spin–orbit coupling", "program": "dft", "known_error": "In our tests on 44 semiconductors without heavy atoms, none an oxide, G₀W₀ from r²SCAN missed the measured band gap by 0.15 eV on average, and was more often too wide."}, "notes": ["Excitons absorb light below this gap: by some tens of meV in a covalent semiconductor, by up to several tenths of an eV in an oxide, and by 1 to 4 eV where molecular ions or separate groups, such as NO₂⁻ or VO₄³⁻, hold them.", "The DFT code gives the quasiparticle levels, and our own scripts extrapolate them in plane waves and k-points and interpolate them onto a denser mesh of k-points.", "Coordinates of k are in the reciprocal axes of the conventional cell.", "The remaining notes are on the crystal's structure and ground state.", "A measured crystal that otherwise matches it is reported with a distortion to a lower symmetry, which the calculated one lacks."], "structure": {"cell": {"a": 8.132, "b": 5.862, "c": 9.183, "beta": 115.73}, "sites": [["P", "4e", 0, 0.4825, 0.25], ["P", "8f", 0.134, 0.2041, 0.0551], ["N", "4a", 0, 0, 0], ["N", "8f", 0.1315, 0.3612, 0.1914], ["N", "8f", 0.1448, 0.3554, 0.9001]], "relaxed_in": "r²SCAN", "starting_structure": "a measured one from the Crystallography Open Database"}, "values": {"band_gap_eV": 5.98, "gap_type": "indirect", "valence_top_at": "Γ", "conduction_bottom_at": "zone-boundary point k = (0.5, 0.5, 0)", "least_direct_gap_eV": 6.23, "least_direct_gap_at": "zone-boundary point k = (0.5, 0.5, 0)", "numerical_error_eV": 0.08, "quasiparticle_weight_at_valence_top": 0.8, "quasiparticle_weight_at_conduction_bottom": 0.83, "gap_between_the_same_states_in_r²SCAN_eV": 4.15, "gap_between_the_same_states_with_bare_exchange_eV": 12.6}, "measured": ["Measured on P3N5 (amorphous): optical gap 5.1 eV (film, approximate value)."], "ground_state": {"method": "r²SCAN", "program": "dft", "energy_above_hull_meV_per_atom": 0, "band_gap_eV": 4.15, "magnetic_order": "none"}, "notes_on_the_results": {"notes": ["On 32 k-points, with the screening and the empty bands cut off at 100 eV, G₀W₀'s gap is an unconverged 5.52 eV. Extrapolating the mesh, from 15 and 32 points, changes that by −0.01 eV. Extrapolating the basis, by runs with harder PAW files and cutoffs of up to 260 eV on a coarser mesh, and by a remainder that is fitted to higher cutoffs in small cells, changes it by +0.47 eV. The numerical error is about ±0.08 eV, mostly from the basis.", "The remaining notes are on the crystal's structure and ground state.", "The crystal's relaxation began in space group Cc with 16 atoms in the primitive cell, and ended within 0.03 Å of the higher symmetry of space group C2/c."]}, "run_times": {"this_property": ["G₀W₀@r²SCAN quasiparticle energies with their ground state, 4 runs (16 atoms): from 7 s (4 k-points, 488 bands, 100 eV screening cutoff) to 24 s (15 k-points, 488 bands, 100 eV screening cutoff) on 4 vCPUs (AMD EPYC), summing to 60 s.", "G₀W₀@r²SCAN quasiparticle energies with their ground state, 2 runs (16 atoms): 15 s (32 k-points, 488 bands, 100 eV screening cutoff) and 27 s (4 k-points, 1,917 bands, 260 eV screening cutoff) on 16 vCPUs (AMD EPYC).", "r²SCAN single point with band energies (16 atoms, 50 k-points, bands at 13 k-points): 11 s on 4 vCPUs (AMD EPYC).", "Together these used 16 vCPU-minutes."]}}